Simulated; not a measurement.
{"material": "amorphous Ni₆₈Si₂₇Ta₅", "family": "amorphous metals", "design": {"base": "Ni", "second": "Ta", "second_percent": 5, "third": "Si", "third_percent": 27, "fourth": null, "fourth_percent": 0}, "nominal_atomic_percent": {"Ni": 68.0, "Si": 27.0, "Ta": 5.0}, "method": "One cell of this glass, which learned potentials quenched from the melt and DFT then relaxed. One cell's values scatter about the glass's. So fast a quench leaves more disorder than a real glass has, and the composition may really crystallise or unmix. VASP then calculated the cells in r²SCAN at one k-point, without spin. A cell counts as relaxed if no force is over 0.15 eV/Å. For the moduli, our DFT code relaxed the atoms of this cell further, to a tolerance of 0.01 eV/Å, in r²SCAN at one k-point, at VASP's volume and with spin treated as in VASP. No atom moved by more than 0.08 Å. Our DFT code then relaxed the atoms again under each of six strains, at ±1%. A cell gives no moduli if an atom then moves by over 0.15 Å. One k-point is coarse for a metal, so a finer mesh could move the moduli either way. The moduli are Voigt's averages, an upper bound. Neighbours are counted within the mean of their solid-angle shells, and their means are over the atoms. The mean bond length is over all those pairs. The check against measurements used each kind of bond's median instead, and not this mean. The formation energy is from the elements' crystals and molecules, whose runs had their own cutoff and k-meshes, with no correction.", "check_against_measurements": {"summary": "Against measurements on amorphous metals, this method's mean error, and its root-mean-square error in a change, were: density 3% high and 9% (31 cases); Young's modulus 9% low and 17% (58 cases, and 2 with no value). Over amorphous materials of all sorts, they were 1% high and 2% for 50 bond lengths, and 1% high and 13% for 53 coordination numbers. No formation energy or thermal conductivity was compared. Magnetisations were compared almost only for alloys rich in Fe, Co and Ni. The spins start parallel, so a dilute alloy can keep a moment here and really be no ferromagnet, as Co₄₅Y₅₅ did, with 0.12 T. Moduli for which DFT relaxed the atoms under strain, as here, weren't compared with measurements. In those that were, a learned potential proposed how the atoms shift, which relaxes them less fully, and so gives stiffer values. So this record's method is probably further below measured moduli, on average, than that comparison shows.", "properties": {"density": {"bar": "missed, with an error in a change of 9%, against a bar of 5.5% and 80% for predicting no change", "least_change_taken_as_resolved": "10%"}, "Young's modulus": {"bar": "unchecked", "least_change_taken_as_resolved": "22%"}}}, "atoms_in_the_cell": {"Ni": 67, "Si": 27, "Ta": 4}, "density_g_per_cm3": 8.178, "youngs_modulus_gpa": 116.869, "mean_coordination": 11.694, "mean_bond_length_angstrom": 2.521, "formation_energy_ev_per_atom": -0.37, "bulk_modulus_gpa": 205.517, "shear_modulus_gpa": 41.584, "failures": [], "structure_from_the_learned_potential": {"cubic_cell_side_angstrom": 10.311, "positions_angstrom": {"Ni": [[0.744, 0.129, 8.996], [7.501, 6.532, 1.625], [2.795, 6.674, 7.438], [2.108, 8.456, 9.202], [0.841, 0.872, 6.625], [8.385, 7.619, 6.251], [8.165, 4.967, 6.168], [0.301, 2.647, 8.596], [0.355, 2.369, 4.281], [3.86, 8.523, 0.831], [0.516, 7.503, 7.122], [6.978, 0.502, 3.763], [10.066, 5.728, 2.21], [9.576, 2.982, 6.34], [6.142, 9.166, 0.097], [8.849, 1.081, 8.058], [8.411, 10.283, 10.268], [8.308, 2.619, 10.16], [4.917, 0.1, 7.264], [0.104, 9.593, 1.158], [3.069, 6.304, 9.842], [5.557, 1.915, 5.274], [5.523, 6.282, 3.264], [7.367, 5.06, 9.938], [0.458, 9.011, 5.255], [10.097, 7.968, 3.158], [1.413, 7.426, 1.035], [1.852, 6.521, 3.275], [1.877, 4.785, 1.159], [2.747, 2.662, 4.109], [5.467, 6.633, 0.26], [3.725, 0.446, 3.5], [7.215, 2.583, 7.022], [1.542, 1.205, 2.25], [5.185, 2.532, 3.016], [10.234, 3.072, 1.806], [6.555, 4.258, 4.276], [10.089, 4.631, 10.011], [3.655, 4.694, 3.026], [5.945, 8.285, 6.452], [6.013, 2.685, 0.72], [4.268, 4.399, 0.456], [3.966, 8.147, 3.644], [6.623, 6.454, 7.88], [4.271, 6.283, 5.443], [1.893, 9.096, 2.924], [2.187, 4.96, 5.232], [3.602, 8.714, 6.086], [7.449, 9.018, 8.244], [9.032, 6.19, 8.215], [2.676, 1.953, 8.062], [8.112, 6.514, 3.897], [7.931, 9.01, 2.156], [3.76, 0.077, 9.413], [7.145, 0.138, 6.303], [5.688, 4.522, 6.67], [0.694, 4.895, 7.391], [3.232, 1.041, 5.844], [4.452, 0.778, 1.258], [5.975, 3.544, 8.854], [7.646, 2.615, 2.512], [6.495, 8.347, 4.146], [3.262, 4.281, 7.267], [9.207, 0.694, 5.334], [2.024, 2.232, 0.101], [9.753, 8.329, 9.291], [9.078, 4.178, 3.867]], "Si": [[0.869, 6.507, 9.177], [7.587, 7.39, 9.746], [6.806, 0.698, 1.474], [10.169, 1.425, 0.254], [1.203, 4.269, 3.311], [4.72, 5.46, 8.581], [6.519, 6.341, 5.463], [5.154, 9.963, 4.99], [7.864, 2.444, 4.817], [8.615, 3.94, 8.246], [4.763, 2.448, 7.274], [8.484, 4.411, 1.453], [4.365, 3.914, 5.02], [8.572, 9.006, 4.447], [9.548, 9.452, 7.222], [2.22, 9.984, 0.728], [2.047, 4.185, 9.225], [9.427, 7.563, 1.062], [1.578, 0.467, 4.412], [5.718, 8.236, 2.087], [2.132, 7.358, 5.279], [3.261, 2.753, 1.884], [6.056, 4.586, 1.954], [2.495, 9.924, 7.554], [3.558, 6.519, 1.759], [4.21, 2.316, 9.749], [1.566, 2.995, 6.297]], "Ta": [[4.631, 8.177, 8.545], [6.478, 0.971, 8.968], [9.369, 0.774, 2.852], [10.173, 6.058, 5.094]]}}, "structure_relaxed_by_dft": {"cubic_cell_side_angstrom": 10.321, "positions_angstrom": {"Ni": [[0.923, 0.174, 9.117], [7.525, 6.548, 1.608], [2.822, 6.647, 7.391], [2.156, 8.443, 9.165], [0.85, 0.814, 6.721], [8.36, 7.626, 6.241], [8.179, 4.919, 6.132], [0.307, 2.658, 8.602], [0.256, 2.502, 4.249], [3.9, 8.492, 0.795], [0.557, 7.544, 7.116], [7.002, 0.544, 3.784], [10.066, 5.766, 2.155], [9.573, 2.915, 6.426], [6.216, 9.125, 0.135], [8.892, 1.018, 8.158], [8.434, 10.266, 0.024], [8.274, 2.63, 10.163], [4.929, 0.125, 7.24], [0.15, 9.633, 1.151], [3.082, 6.297, 9.822], [5.628, 1.916, 5.365], [5.506, 6.286, 3.241], [7.42, 5.072, 9.909], [0.419, 9.037, 5.238], [10.088, 7.977, 3.152], [1.43, 7.446, 1.009], [1.848, 6.517, 3.258], [1.866, 4.795, 1.131], [2.653, 2.676, 4.088], [5.491, 6.573, 0.238], [3.635, 0.442, 3.464], [7.241, 2.532, 7.137], [1.518, 1.233, 2.239], [5.192, 2.463, 3.082], [10.191, 3.092, 1.795], [6.495, 4.255, 4.267], [10.124, 4.661, 9.991], [3.679, 4.668, 3.023], [5.972, 8.314, 6.491], [5.977, 2.658, 0.785], [4.241, 4.383, 0.463], [3.93, 8.176, 3.63], [6.628, 6.439, 7.875], [4.263, 6.177, 5.354], [1.825, 9.133, 3.003], [2.12, 4.952, 5.224], [3.658, 8.665, 6.112], [7.504, 9.019, 8.267], [9.054, 6.227, 8.18], [2.683, 1.963, 8.096], [8.102, 6.608, 3.886], [7.928, 9.008, 2.188], [3.761, 0.082, 9.44], [7.203, 0.095, 6.286], [5.698, 4.477, 6.668], [0.654, 4.893, 7.365], [3.22, 1.072, 5.842], [4.541, 0.7, 1.283], [5.948, 3.545, 8.921], [7.662, 2.653, 2.536], [6.454, 8.371, 4.174], [3.255, 4.268, 7.232], [9.266, 0.724, 5.338], [2.002, 2.354, 0.118], [9.816, 8.367, 9.274], [9.013, 4.282, 3.83]], "Si": [[0.882, 6.523, 9.152], [7.625, 7.377, 9.738], [6.872, 0.711, 1.498], [10.161, 1.453, 0.234], [1.187, 4.315, 3.252], [4.732, 5.466, 8.564], [6.506, 6.345, 5.472], [5.118, 10.004, 4.963], [7.897, 2.486, 4.862], [8.643, 3.976, 8.255], [4.767, 2.432, 7.335], [8.475, 4.436, 1.427], [4.324, 3.812, 5.033], [8.547, 9.043, 4.469], [9.545, 9.441, 7.187], [2.284, 9.959, 0.798], [2.034, 4.219, 9.174], [9.441, 7.639, 1.044], [1.479, 0.561, 4.46], [5.725, 8.201, 2.097], [2.132, 7.423, 5.231], [3.311, 2.701, 1.895], [6.058, 4.59, 1.932], [2.577, 9.942, 7.551], [3.549, 6.496, 1.734], [4.205, 2.286, 9.802], [1.543, 2.958, 6.304]], "Ta": [[4.69, 8.185, 8.556], [6.458, 0.91, 9.019], [9.396, 0.768, 2.852], [10.163, 6.126, 5.102]]}}, "run_times": ["melt and quench on the learned potential PET-MAD-S 1.6, 6 runs (98 to 102 atoms): 5,071 to 9,513 s each on 4 vCPUs (AMD EPYC, Intel Xeon).", "tight r²SCAN relaxation in our DFT code, 6 runs (98 to 102 atoms): 22 to 109 s each on 16 vCPUs (AMD EPYC).", "r²SCAN relaxations in our DFT code at a strain of each sign, 26 runs (98 to 102 atoms): 39 to 132 s each on 16 vCPUs (AMD EPYC, Intel Xeon)."]}